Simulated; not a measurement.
{"material": "Au(111) on B-ended W₂B(001) (CuAl₂ structure)", "family": "metal films on borides", "design": {"metal": "Au(111)", "substrate": "W2B(001):B"}, "interface": "Au(111) on B-ended W₂B(001) (CuAl₂ structure)", "metal_structure": "fcc", "model": "A clean film on a clean face, at 0 K. It is strained to a common cell with at least six of its atoms to a layer, and never to a smaller one or a multiple of that, even where the two lattices match, so it usually meets the face at many different sites. The work of adhesion is the work to part them, or twice the metal's surface energy if that is less. The contact angle follows from it by the Young–Dupré equation.", "method": "r²SCAN+rVV10 with PAW at 450 eV, in the DFT code. The learned potential PET-MAD searched for the face's reconstruction and the film's placing, and DFT relaxed the lowest that it found, with the ceramic's lower half held and the film's outer layers rigid. There is no dipole correction. Each material's crystal and surface energy, and an insulator's band edges, were calculated once beforehand, and aren't among this design's timed runs.", "check_against_measurements": {"summary": "The work of adhesion was compared with published wetting, mostly read at second hand (Samsonov 1973, Passerone 2006 and 2007, and others). Nearly all is of liquid drops, whose works were divided by 0.78, the median ratio of the liquids' measured tensions to the calculated surface energies. On 18 pairs, changes were 1.21 J/m² off, against 1.36 for predicting none. All 18 were calculated to wet fully, though 13 were measured at over 90°, perhaps on oxidised faces. Each value is then twice the metal's surface energy, whatever the substrate. With one disputed pair, Cu on TiB₂, the method is no better than predicting no change. The height is unchecked. Those pairs are all on TiB₂, ZrB₂ and HfB₂, so the other borides are unchecked, as are films of Sb, Bi and compounds.", "properties": {"work of adhesion": {"bar": "missed, with an error in a change of 1.21 J/m² where at most 0.45 was allowed, and 55% of signs right where 80% were needed", "least_change_taken_as_resolved": "1.3 J/m²"}}}, "warnings": ["This face's ending names its highest atoms, or an ionic crystal's highest cation, which needn't make up its whole outer plane."], "work_of_adhesion_J_per_m2": 2.45, "work_to_part_J_per_m2": 2.54, "work_to_part_before_sides_relax_J_per_m2": 2.64, "work_to_part_by_PET_MAD_J_per_m2": 1.86, "contact_angle_degrees": 0, "metal_surface_energy_J_per_m2": 1.22, "ceramic_surface_energy_mean_of_both_faces_J_per_m2": 3.58, "first_layer_above_highest_ceramic_atom_angstrom": 1.76, "first_layer_to_nearest_ceramic_atom": {"Au–W": {"least_angstrom": 2.85, "mean_angstrom": 2.93}, "Au–B": {"least_angstrom": 2.13, "mean_angstrom": 2.39}}, "in_the_top_angstrom_of_a_cell_of_the_bare_face": "2 B and 4 W", "area_angstrom2": 92.4, "film_principal_strains": [0.047, -0.0671], "angle_as_laid_between_film_shortest_in_plane_bond_and_face_shortest_repeat_degrees": 8.1, "k_mesh": [4, 2, 1], "crystals": ["W₂B is indexed in I4/mcm, with a = 5.551 Å, c = 4.748 Å, as DFT relaxed it. It started from the Crystallography Open Database's entry 1511333, which PET-MAD relaxed first."], "structure_relaxed_by_PET_MAD": {"cell_angstrom": [[5.551, 5.551, 0.0], [-5.551, 11.102, 0.0], [0.0, 0.0, 27.941]], "elements": ["W", "W", "W", "W", "W", "W", "W", "W", "W", "W", "W", "W", "B", "B", "B", "B", "B", "B", "W", "W", "W", "W", "W", "W", "W", "W", "W", "W", "W", "W", "B", "B", "B", "B", "B", "B", "W", "W", "W", "W", "W", "W", "W", "W", "W", "W", "W", "W", "B", "B", "B", "B", "B", "B", "W", "W", "W", "W", "W", "W", "W", "W", "W", "W", "W", "W", "B", "B", "B", "B", "B", "B", "Au", "Au", "Au", "Au", "Au", "Au", "Au", "Au", "Au", "Au", "Au", "Au", "Au", "Au", "Au", "Au", "Au", "Au", "Au", "Au", "Au", "Au", "Au", "Au", "Au", "Au", "Au", "Au", "Au", "Au", "Au", "Au", "Au", "Au", "Au", "Au", "Au", "Au", "Au", "Au", "Au", "Au", "Au", "Au", "Au", "Au", "Au", "Au", "Au", "Au", "Au", "Au"], "positions_angstrom": [[-1.029, 13.006, 5.502], [4.522, 7.456, 5.502], [-1.029, 7.456, 5.502], [1.036, 3.651, 5.5], [1.036, 9.202, 5.5], [-4.515, 9.202, 5.5], [-3.649, 12.139, 5.5], [1.902, 6.588, 5.5], [1.902, 12.139, 5.5], [3.643, 4.522, 5.502], [-1.908, 4.522, 5.502], [-1.908, 10.073, 5.502], [2.777, 2.777, 6.728], [2.777, 8.328, 6.728], [-2.774, 8.328, 6.728], [0.0, 0.002, 6.361], [0.0, 5.552, 6.361], [0.0, 11.103, 6.361], [1.798, 4.615, 7.799], [1.798, 10.165, 7.799], [-3.752, 10.165, 7.799], [-1.795, 12.039, 7.797], [3.756, 6.488, 7.797], [-1.795, 6.488, 7.797], [-0.937, 14.855, 7.798], [-0.937, 3.754, 7.798], [-0.937, 9.304, 7.798], [0.937, 1.797, 7.798], [0.937, 7.348, 7.798], [0.937, 12.899, 7.798], [0.0, 0.0, 9.002], [-0.0, 5.551, 9.002], [-0.0, 11.102, 9.002], [2.775, 2.775, 9.002], [2.775, 8.326, 9.002], [-2.775, 8.326, 9.002], [-0.952, 12.943, 10.213], [4.6, 7.38, 10.204], [-0.943, 7.392, 10.207], [0.94, 3.71, 10.209], [0.948, 9.274, 10.2], [-4.606, 9.262, 10.208], [-3.72, 12.046, 10.204], [1.836, 6.484, 10.195], [1.841, 12.055, 10.208], [3.712, 4.598, 10.219], [-1.832, 4.62, 10.2], [-1.834, 10.166, 10.202], [2.77, 2.763, 11.419], [2.777, 8.327, 11.375], [-2.77, 8.34, 11.41], [-5.566, 11.086, 11.404], [0.001, 5.55, 11.399], [0.014, 11.121, 11.399], [1.827, 4.587, 12.571], [1.855, 10.183, 12.542], [-3.713, 10.19, 12.547], [-1.843, 12.022, 12.556], [3.692, 6.475, 12.551], [-1.826, 6.52, 12.571], [-0.947, 14.797, 12.587], [-0.96, 3.725, 12.55], [-0.902, 9.27, 12.528], [0.901, 1.84, 12.541], [0.954, 7.386, 12.54], [0.951, 12.959, 12.568], [-0.015, -0.003, 13.364], [0.002, 5.554, 13.37], [0.018, 11.109, 13.357], [-2.799, 13.838, 13.377], [2.769, 8.33, 13.256], [-2.758, 8.375, 13.345], [1.634, 6.006, 15.067], [0.502, 3.399, 15.023], [4.721, 6.45, 15.27], [3.365, 3.903, 15.224], [-0.432, 7.816, 15.03], [-1.524, 5.24, 15.117], [2.828, 8.409, 15.39], [-2.016, 10.036, 15.032], [-3.325, 7.29, 15.205], [0.863, 10.301, 15.27], [-3.489, 12.268, 15.081], [0.678, 15.185, 15.104], [-0.632, 12.692, 15.061], [2.969, 6.798, 17.669], [1.697, 4.274, 17.575], [0.485, 1.716, 17.621], [4.707, 4.684, 17.646], [1.168, 8.885, 17.678], [-0.059, 6.361, 17.547], [-1.264, 3.818, 17.639], [-0.562, 11.017, 17.617], [-1.812, 8.438, 17.562], [2.472, 11.422, 17.621], [-2.159, 13.212, 17.582], [-3.454, 10.612, 17.537], [0.771, 13.582, 17.584], [4.36, 7.744, 20.073], [3.08, 5.182, 20.073], [1.799, 2.62, 20.073], [0.518, 0.058, 20.073], [2.652, 9.879, 20.073], [1.372, 7.317, 20.073], [0.091, 4.755, 20.073], [0.945, 12.014, 20.073], [-0.336, 9.452, 20.073], [-1.617, 6.89, 20.073], [-0.763, 14.149, 20.073], [-2.044, 11.587, 20.073], [-3.325, 9.025, 20.073], [1.514, 5.751, 22.44], [0.233, 3.189, 22.44], [4.503, 6.178, 22.44], [3.222, 3.616, 22.44], [-0.194, 7.886, 22.44], [-1.475, 5.324, 22.44], [2.795, 8.313, 22.44], [-1.902, 10.021, 22.44], [-3.183, 7.459, 22.44], [1.087, 10.448, 22.44], [-3.61, 12.156, 22.44], [0.66, 15.145, 22.44], [-0.621, 12.583, 22.44]]}, "structure_relaxed_by_DFT": {"cell_angstrom": [[5.551, 5.551, 0.0], [-5.551, 11.102, 0.0], [0.0, 0.0, 27.941]], "elements": ["W", "W", "W", "W", "W", "W", "W", "W", "W", "W", "W", "W", "B", "B", "B", "B", "B", "B", "W", "W", "W", "W", "W", "W", "W", "W", "W", "W", "W", "W", "B", "B", "B", "B", "B", "B", "W", "W", "W", "W", "W", "W", "W", "W", "W", "W", "W", "W", "B", "B", "B", "B", "B", "B", "W", "W", "W", "W", "W", "W", "W", "W", "W", "W", "W", "W", "B", "B", "B", "B", "B", "B", "Au", "Au", "Au", "Au", "Au", "Au", "Au", "Au", "Au", "Au", "Au", "Au", "Au", "Au", "Au", "Au", "Au", "Au", "Au", "Au", "Au", "Au", "Au", "Au", "Au", "Au", "Au", "Au", "Au", "Au", "Au", "Au", "Au", "Au", "Au", "Au", "Au", "Au", "Au", "Au", "Au", "Au", "Au", "Au", "Au", "Au", "Au", "Au", "Au", "Au", "Au", "Au"], "positions_angstrom": [[-1.029, 13.006, 5.502], [4.522, 7.456, 5.502], [-1.029, 7.456, 5.502], [1.036, 3.651, 5.5], [1.036, 9.202, 5.5], [-4.515, 9.202, 5.5], [-3.649, 12.139, 5.5], [1.902, 6.588, 5.5], [1.902, 12.139, 5.5], [3.643, 4.522, 5.502], [-1.908, 4.522, 5.502], [-1.908, 10.073, 5.502], [2.777, 2.777, 6.728], [2.777, 8.328, 6.728], [-2.774, 8.328, 6.728], [0.0, 0.002, 6.361], [0.0, 5.552, 6.361], [0.0, 11.103, 6.361], [1.798, 4.615, 7.799], [1.798, 10.165, 7.799], [-3.752, 10.165, 7.799], [-1.795, 12.039, 7.797], [3.756, 6.488, 7.797], [-1.795, 6.488, 7.797], [-0.937, 14.855, 7.798], [-0.937, 3.754, 7.798], [-0.937, 9.304, 7.798], [0.937, 1.797, 7.798], [0.937, 7.348, 7.798], [0.937, 12.899, 7.798], [0.0, 0.0, 9.002], [0.0, 5.551, 9.002], [0.0, 11.102, 9.002], [2.775, 2.775, 9.002], [2.775, 8.326, 9.002], [-2.775, 8.326, 9.002], [-0.96, 12.938, 10.191], [4.596, 7.376, 10.186], [-0.95, 7.382, 10.188], [0.95, 3.722, 10.197], [0.954, 9.282, 10.183], [-4.596, 9.269, 10.189], [-3.729, 12.052, 10.191], [1.822, 6.497, 10.181], [1.832, 12.057, 10.193], [3.719, 4.598, 10.198], [-1.822, 4.607, 10.181], [-1.826, 10.16, 10.18], [2.767, 2.769, 11.4], [2.778, 8.33, 11.342], [-2.769, 8.34, 11.383], [-5.562, 11.091, 11.375], [-0.001, 5.55, 11.392], [0.008, 11.125, 11.371], [1.829, 4.583, 12.561], [1.844, 10.168, 12.516], [-3.716, 10.181, 12.53], [-1.836, 12.04, 12.546], [3.702, 6.49, 12.525], [-1.831, 6.527, 12.546], [-0.95, 14.818, 12.56], [-0.969, 3.73, 12.556], [-0.91, 9.278, 12.517], [0.905, 1.836, 12.54], [0.958, 7.384, 12.539], [0.955, 12.947, 12.551], [-0.01, -0.002, 13.342], [0.004, 5.561, 13.38], [0.011, 11.112, 13.332], [-2.798, 13.843, 13.362], [2.768, 8.329, 13.226], [-2.751, 8.381, 13.319], [1.62, 5.992, 15.063], [0.44, 3.379, 15.09], [4.696, 6.466, 15.223], [3.356, 3.893, 15.19], [-0.365, 7.877, 15.093], [-1.514, 5.289, 15.092], [2.816, 8.431, 15.35], [-2.053, 10.022, 15.036], [-3.3, 7.35, 15.177], [0.909, 10.354, 15.232], [-3.454, 12.315, 15.091], [0.641, 15.212, 15.092], [-0.603, 12.668, 15.078], [2.967, 6.801, 17.594], [1.696, 4.288, 17.523], [0.469, 1.724, 17.561], [4.701, 4.692, 17.57], [1.179, 8.907, 17.617], [-0.058, 6.376, 17.511], [-1.258, 3.825, 17.572], [-0.559, 11.038, 17.552], [-1.806, 8.47, 17.518], [2.493, 11.44, 17.551], [-2.16, 13.228, 17.534], [-3.472, 10.632, 17.477], [0.778, 13.596, 17.527], [4.362, 7.711, 19.927], [3.081, 5.149, 19.927], [1.8, 2.587, 19.927], [0.519, 0.025, 19.927], [2.654, 9.846, 19.927], [1.373, 7.284, 19.927], [0.092, 4.722, 19.927], [0.946, 11.981, 19.927], [-0.335, 9.419, 19.927], [-1.616, 6.857, 19.927], [-0.762, 14.116, 19.927], [-2.042, 11.554, 19.927], [-3.324, 8.992, 19.927], [1.516, 5.718, 22.294], [0.235, 3.156, 22.294], [4.505, 6.145, 22.294], [3.224, 3.583, 22.294], [-0.192, 7.853, 22.294], [-1.473, 5.291, 22.294], [2.797, 8.28, 22.294], [-1.9, 9.988, 22.294], [-3.181, 7.426, 22.294], [1.089, 10.415, 22.294], [-3.608, 12.123, 22.294], [0.662, 15.112, 22.294], [-0.619, 12.55, 22.294]]}, "work_of_adhesion_is_capped": "The calculated work to part is larger than the metal's own work of cohesion, so the work of adhesion is the latter. The work to part is the interface's, and a margin of under about 0.1 J/m² doesn't settle which would break first.", "run_times": ["search of a film's placings with PET-MAD (124 atoms): 83 s on 16 vCPUs (AMD EPYC).", "r²SCAN+rVV10 relaxation of a slab, 5 runs (52 to 124 atoms): 71 to 512 s each on 16 vCPUs (AMD EPYC, Intel Xeon)."]}